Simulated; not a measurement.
{"formula": "Ba2Pd4Bi3Sb", "space_group": "P-4m2", "property": "relaxed structure and formation energy", "method": {"name": "r²SCAN+rVV10", "program": "dft"}, "notes": ["A learned potential took the relaxation's first steps, and DFT finished it. No distortion of lower symmetry was looked for, except any that an order of spins or orbitals brings, so the crystal may be unstable against one.", "The values with spin–orbit coupling rest on a further run, with no atom moved. All the others leave it out. In our tests on four compounds of Pb, formation energies lay 0.12 eV per atom below measured enthalpies on average without the coupling, and 0.03 below with it.", "The hull is built from a list of measured and predicted phases of these elements, in the same method. Most of those were relaxed by a learned potential and then loosely by DFT, which in a few left the potential's cell as it was.", "In our tests the cohesive energies of 22 transition metals missed by 0.4 eV per atom on average, and a compound carries its elements' errors in proportion.", "Without spin–orbit coupling, which lowers free atoms of Tl, Pb, Bi and Po, the cohesive energy is too high.", "The states at the Fermi level are averaged over about 0.1 eV.", "A label such as Pd1 counts that element's sites, in the structure's order.", "Our list of phases has no other structure of this formula, so none was compared."], "values": {"formation_energy_eV_per_atom": -0.735, "energy_above_hull_meV_per_atom": 22, "cohesive_energy_eV_per_atom": 4.0, "band_gap_eV": 0.0, "states_at_fermi_level_per_eV_per_atom": 0.5, "unenhanced_sommerfeld_coefficient_mJ_per_K2_per_mol_of_atoms": 1.17, "density_g_per_cm3": 9.39, "volume_Å3_per_atom": 25.62, "magnetic_order": "none", "formation_energy_with_spin_orbit_eV_per_atom": -0.707, "band_gap_with_spin_orbit_eV": 0.0, "states_at_fermi_level_with_spin_orbit_per_eV_per_atom": 0.5, "dimensions_of_bonding": 3, "is_polar": false, "nearest_neighbours_Å": {"Pd–Bi": 2.75, "Pd–Sb": 2.75, "Ba–Pd": 3.59}, "neighbours": {"Ba": "8 Pd (4 at 3.59 and 4 at 3.74 Å), 6 Bi at 3.68 Å and 2 Sb at 3.68 Å [1 more Bi at 3.99 Å]", "Pd1 and Pd2": "4 Bi at 2.78 Å, 4 Pd at 3.44 Å and 4 Ba at 3.59 Å", "Pd3": "3 Bi (2 at 2.75 and 1 at 2.78 Å), 2 Sb at 2.75 Å and 4 Ba at 3.74 Å", "Bi1": "4 Pd at 2.75 Å, 4 Sb at 3.44 Å and 4 Ba at 3.68 Å", "Bi2": "5 Pd at 2.78 Å and 4 Ba at 3.68 Å [1 more Ba at 3.99 Å]", "Sb": "4 Pd at 2.75 Å, 4 Bi at 3.44 Å and 4 Ba at 3.68 Å"}, "lowest_mixture_of_other_formulas": [{"formula": "BaPd2Bi2", "space_group": "P2_1/m", "share_of_atoms": 0.5, "formation_energy_eV_per_atom": -0.706, "structure_is_from": "the Materials Project"}, {"formula": "BaPd2BiSb", "space_group": "P2_1/m", "share_of_atoms": 0.5, "formation_energy_eV_per_atom": -0.807, "structure_is_from": "OQMD"}], "energy_above_that_mixture_meV_per_atom": 22}, "structure": {"cell": {"a": 4.869, "c": 10.806}, "sites": [["Ba", "2g", 0, 0.5, 0.2448], ["Pd", "1a", 0, 0, 0], ["Pd", "1b", 0.5, 0.5, 0], ["Pd", "2g", 0, 0.5, 0.6191], ["Bi", "1c", 0.5, 0.5, 0.5], ["Bi", "2g", 0, 0.5, 0.876], ["Sb", "1d", 0, 0, 0.5]], "relaxed_in": "r²SCAN+rVV10", "before_relaxation": {"source": "a calculated one from the Alexandria database", "space_group": "P-4m2", "cell": {"a": 4.932, "c": 10.963}, "sites": [["Ba", "2g", 0, 0.5, 0.243], ["Pd", "1a", 0, 0, 0], ["Pd", "1b", 0.5, 0.5, 0], ["Pd", "2g", 0, 0.5, 0.6185], ["Bi", "1c", 0.5, 0.5, 0.5], ["Bi", "2g", 0, 0.5, 0.8755], ["Sb", "1d", 0, 0, 0.5]]}}, "notes_on_the_results": {"notes": ["The formation energy is relative to bcc Ba, fcc Pd (ferromagnetic in r²SCAN+rVV10, unlike the real metal; the moments lower that metal by about 10 meV per Pd atom), rhombohedral Bi and rhombohedral Sb.", "No lower state came from starting with parallel or opposed spins."], "on_the_method": {"known_error": "On compounds with a large volume per atom in our tests, it missed measured formation enthalpies by 0.06 eV per atom and volumes by 1.7% on average. Its competing phases and elements may have used any of our builds. Put on one zero, their energies agreed within 0.13 meV per atom in nine of ten, but about one magnetic run in fifty ended in another state."}}, "run_times": {"relaxation_and_ground_state": ["The learned potential PET-MAD, first guess at the structure, which DFT may not use (10 atoms): 16 s on 4 vCPUs (AMD EPYC).", "r²SCAN+rVV10 single point, 9 runs (10 atoms): from 12 s (128 k-points, light settings) to 29 s (384 k-points) on 4 vCPUs (AMD EPYC), summing to 3.5 min.", "r²SCAN+rVV10 single point, 2 runs (20 atoms, 64 k-points, spin-polarised, light settings): 18 to 19 s each on 16 vCPUs (AMD EPYC).", "r²SCAN+rVV10 relaxation (10 atoms, 144 k-points, 4 steps): 13 s on 16 vCPUs (AMD EPYC).", "r²SCAN+rVV10 single point with band energies (10 atoms, 192 k-points, bands at 101 k-points): 14 s on 16 vCPUs (AMD EPYC).", "r²SCAN+rVV10 single point with density of states (10 atoms, 72 k-points, 576-point k-mesh for the density of states): 14 s on 16 vCPUs (AMD EPYC).", "r²SCAN+rVV10+SOC single point with density of states (10 atoms, 72 k-points, 576-point k-mesh for the density of states): 26 s on 16 vCPUs (AMD EPYC).", "Together these used 43 vCPU-minutes."]}}